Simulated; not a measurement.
{"formula": "SrAuSb", "space_group": "P6_3/mmc", "property": "Bader charges", "method": {"name": "r²SCAN+rVV10, with Bader's analysis of the density", "program": "our DFT code", "known_error": "In our tests on over 100 crystals, our DFT code's and VASP's mean charges of an element differed by 0.01 e in the median, and by about 0.3 e at most, in perchlorates, where our DFT code's match a calculation with all the electrons."}, "notes": ["A Bader charge is not an oxidation state: in a salt it's usually smaller, and in an alloy it also counts how the atoms share the space.", "Our own script averages the atoms' charges, and gives any maximum of the density on a bond between two like atoms of a non-metal or metalloid to those atoms.", "Electrons between the atoms, as in an electride, count as an atom's unless the density has a maximum there.", "The values leave out spin–orbit coupling."], "caution": "The crystal's structure or ground state is in some doubt; see the notes after the results.", "structure": {"cell": {"a": 4.7, "c": 8.68}, "sites": [["Sr", "2a", 0, 0, 0], ["Au", "2c", "1/3", "2/3", 0.25], ["Sb", "2d", "1/3", "2/3", 0.75]], "relaxed_in": "r²SCAN+rVV10", "starting_structure": "a calculated one from the Open Quantum Materials Database"}, "values": {"mean_charges_e": {"Sr": 1.46, "Au": -0.89, "Sb": -0.57}, "mean_basin_volumes_Å3": {"Sr": 19.6, "Au": 29.9, "Sb": 33.6}}, "ground_state": {"method": "r²SCAN+rVV10", "program": "our DFT code", "energy_above_hull_meV_per_atom": 0, "magnetic_order": "none"}, "notes_on_the_results": {"notes": ["The remaining notes are on the crystal's structure and ground state.", "The crystal's relaxation began in space group P6_3mc with 6 atoms in the primitive cell, and ended within 0.03 Å of the higher symmetry of space group P6_3/mmc.", "Learned potentials relaxed some other structures of this formula and put them higher, and DFT didn't calculate them, so one may still be lower."]}, "run_times": {"this_property": ["Our DFT code, r²SCAN+rVV10 single point with Bader charges (6 atoms, 726 k-points): 17 s on 4 vCPUs (AMD EPYC)."]}}